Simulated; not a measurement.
{"formula": "Sc6Sb2Te3Se", "space_group": "C2/m", "property": "Bader charges", "method": {"name": "r²SCAN, with Bader's analysis of the density", "program": "our DFT code", "known_error": "In our tests on over 100 crystals, our DFT code's and VASP's mean charges of an element differed by 0.01 e in the median, and by about 0.3 e at most, in perchlorates, where our DFT code's match a calculation with all the electrons."}, "notes": ["A Bader charge is not an oxidation state: in a salt it's usually smaller, and in an alloy it also counts how the atoms share the space.", "Our own script averages the atoms' charges, and gives any maximum of the density on a bond between two like atoms of a non-metal or metalloid to those atoms.", "Electrons between the atoms, as in an electride, count as an atom's unless the density has a maximum there.", "The values leave out spin–orbit coupling."], "structure": {"cell": {"a": 18.011, "b": 4.103, "c": 8.245, "beta": 103.62}, "sites": [["Sc", "4i", 0.1532, 0, 0.5825], ["Sc", "4i", 0.1671, 0, 0.0744], ["Sc", "4i", 0.4983, 0, 0.278], ["Sb", "4i", 0.3333, 0, 0.1688], ["Te", "2a", 0, 0, 0], ["Te", "4i", 0.3313, 0, 0.665], ["Se", "2c", 0, 0, 0.5]], "relaxed_in": "r²SCAN", "starting_structure": "a calculated one from the Alexandria database"}, "values": {"mean_charges_e": {"Sc": 1.55, "Sb": -1.73, "Te": -1.39, "Se": -1.7}, "mean_basin_volumes_Å3": {"Sc": 12.4, "Sb": 37.8, "Te": 38.4, "Se": 30.9}}, "ground_state": {"method": "r²SCAN", "program": "our DFT code", "energy_above_hull_meV_per_atom": 49, "magnetic_order": "none"}, "run_times": {"this_property": ["Our DFT code, r²SCAN single point with Bader charges (12 atoms, 288 k-points): 19 s on 16 vCPUs (AMD EPYC)."]}}